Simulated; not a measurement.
{"series": "Al(CH3CH(CH2)CH3)(CH3O)* (CH3CH(CH2)CH3 is isobutyl, C4H9), on the clean faces of conductors", "what_changes": "the face", "about": "These values are gathered from the members' own records, and the series may have further members that aren't given here. A pair of members is compared in the methods that have both. The methods disagree on it if two put it in opposite orders, each by more than any stated margin, and it's otherwise too close to tell if one is within that margin. Signs are counted likewise. A percentage is null where the mean size is within the margin. Agreement between methods doesn't show that they're right.", "quantities": [{"quantity": "the energy of Al(solid) + 5 CH4(g) + H2O(g) → Al(CH3CH(CH2)CH3)(CH3O)* + 5 H2(g), in eV", "methods_and_checks": ["Plane-wave PAW DFT. rev-vdW-DF2 made the structures and vibrations, from starts that learned potentials proposed, and r²SCAN+rVV10, optB88-vdW and RPBE are single points on those structures. optB88-vdW is close kin to rev-vdW-DF2, so their agreement shows little, and RPBE has no dispersion, so it binds large fragments too weakly. A star marks what is adsorbed. Each fragment is alone in its cell on a clean face, where a film that grows is crowded and rough. Energies are electronic, with no zero-point energy unless they say so. Against 9 binding energies of H, O and small molecules on Ru, Rh and Ir, derived from measurements, the mean absolute error was 0.33 eV (29% of the mean size) in rev-vdW-DF2, 0.49 (43%) in r²SCAN+rVV10, 0.33 (29%) in optB88-vdW and 0.29 (25%) in RPBE. In rev-vdW-DF2, all of them were too strong. RPBE's error is mostly that of NH₃ and two alkanes, which it binds too weakly or not at all. In rev-vdW-DF2, 7 differences between them of over 0.2 eV (0.61 on average) were 25% off, and 100% had the right sign. So rev-vdW-DF2 missed our pass mark (0.2 eV and 25%, with differences under 50% off and 85% right in sign). Trends between faces are barely tested. No measured case had a halogen, a precursor or a large ligand, or was on Mo or a compound. In all 26 whole reactions that were checked against tabulated enthalpies (of metal halides, carbonyls and RuO₄), all four methods put the way from the gaseous precursor to the film too far uphill, by a mean 1.6 to 1.9 eV a molecule (47% to 57% of the mean size). Their spread doesn't show this error, and how it's shared among the steps is unknown."], "members": [{"member": "Al₃Ta(110)", "rev-vdW-DF2": 1.32, "r²SCAN+rVV10": 1.62, "optB88-vdW": 1.08, "RPBE": 3.07}, {"member": "D0₂₃-ZrAl₃(110)", "rev-vdW-DF2": 1.11, "r²SCAN+rVV10": 1.46, "optB88-vdW": 0.86, "RPBE": 2.83}], "agreement": {"margin": 0.05, "all methods but RPBE": {"on_each_member's_sign": {"agree": 2, "disagree": 0}, "on_each_pair's_order": {"agree": 1, "disagree": 0}}, "all methods": {"on_each_member's_sign": {"agree": 2, "disagree": 0}, "on_each_pair's_order": {"agree": 1, "disagree": 0}}, "r²SCAN+rVV10 against rev-vdW-DF2": {"on_each_member's_sign": {"agree": 2, "disagree": 0}, "on_each_pair's_order": {"agree": 1, "disagree": 0}, "mean_difference": 0.325, "mean_absolute_difference_as_percent_of_the_mean_size": 26.7, "mean_absolute_difference_in_changes_between_members_as_percent_of_their_mean_size": 23.8}, "optB88-vdW against rev-vdW-DF2": {"on_each_member's_sign": {"agree": 2, "disagree": 0}, "on_each_pair's_order": {"agree": 1, "disagree": 0}, "mean_difference": -0.245, "mean_absolute_difference_as_percent_of_the_mean_size": 20.2, "mean_absolute_difference_in_changes_between_members_as_percent_of_their_mean_size": 4.8}, "RPBE against rev-vdW-DF2": {"on_each_member's_sign": {"agree": 2, "disagree": 0}, "on_each_pair's_order": {"agree": 1, "disagree": 0}, "mean_difference": 1.73, "mean_absolute_difference_as_percent_of_the_mean_size": 142.8, "mean_absolute_difference_in_changes_between_members_as_percent_of_their_mean_size": 14.3}}}]}